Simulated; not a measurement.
{"formula": "BaSr3O4", "space_group": "Cmmm", "property": "point defect", "of": {"defect": "Sr vacancy", "site": ["Sr", "4f", 0.25, 0.25, 0.5]}, "method": {"name": "r²SCAN supercell at one k-point, searched from several starting structures in PBEsol, corrected for its size, and set against HSE06's band edges", "program": "VASP 6.6.1, with our DFT code for the band edges and the permittivity, and pydefect 0.10.1 for the correction", "known_error": "This sort of defect wasn't checked systematically, but donors' levels deeper than 0.1 eV were 0.4 eV from measured ones on average, and anion vacancies' 0.6 eV, and localised holes were up to 0.8 eV too deep; formation energies were 0.5 eV off for Schottky and Frenkel pairs, nearly all in halides, and a like calculation of neutral oxygen vacancies was 0.8 eV off."}, "notes": ["At a charge of 0 or above, the vacancy's holes can bond the anions around it in many ways. So further starting structures brought those anions together, or moved one towards the empty site. The most promising new structures, if any, were also relaxed in r²SCAN, and count where it finds them clearly lower. A still lower one isn't ruled out.", "The remaining notes are on the crystal's structure and ground state.", "The gap in r²SCAN is typically 20 to 30% too narrow, by our tests."], "caution": "Some of these results are doubtful; see the notes after them.", "values": {"host_band_gap_eV": 4.17, "stable_charges": [0, -1, -2], "further_charges_may_be_stable": true, "transition_levels": [{"charges": "0/-1", "above_valence_band_eV": null, "below_conduction_band_eV": null}, {"charges": "-1/-2", "above_valence_band_eV": 1.07, "below_conduction_band_eV": 3.1, "kind": "hole localised at the defect"}], "formation_energy_with_fermi_level_at_valence_band_top_eV": {"0": null, "-1": 3.28, "-2": 4.35}, "formation_energy_with_fermi_level_in_mid_gap_eV": 0.18, "growth_for_these_energies": {"favours_the_defect": "most", "chemical_potentials_from_elements_at_0_K_eV": {"Sr": -4.85}, "in_equilibrium_with": ["the phases into which the crystal would decompose, in its place", "O₂ gas at 1000 K and 1 bar", "solid SrO from the Materials Project"]}, "opposite_growth": {"chemical_potentials_from_elements_at_0_K_eV": {"Sr": -0.49}, "in_equilibrium_with": ["the phases into which the crystal would decompose, in its place", "solid BaO from the Materials Project", "solid SrO from the Materials Project", "solid Ba₂O from our own calculations"], "adds_to_formation_energy_eV": 4.36}, "unpaired_electrons": {"-1": 1, "-2": 0}, "capture_of_a_carrier": {"charge_before": -1, "captures": "electron", "zero_phonon_line_eV": 3.1, "relaxation_energy_eV": 0.75, "mean_phonon_energy_meV": 39, "huang_rhys_factor": 19.1, "classical_barrier_to_nonradiative_capture_eV": 1.85, "emission_peak_if_radiative_eV": 2.35, "emission_width_at_300_K_eV": 0.5}}, "structure": {"cell": {"a": 7.45, "b": 10.521, "c": 3.715}, "sites": [["Ba", "2a", 0, 0, 0], ["Sr", "2b", 0.5, 0, 0], ["Sr", "4f", 0.25, 0.25, 0.5], ["O", "4h", 0.261, 0, 0.5], ["O", "4i", 0, 0.255, 0]], "relaxed_in": "r²SCAN", "starting_structure": "a calculated one from the Alexandria database"}, "ground_state": {"method": "r²SCAN", "program": "our DFT code", "energy_above_hull_meV_per_atom": 26, "magnetic_order": "none"}, "notes_on_the_results": {"notes": ["Charges from +2 to −2 were calculated, in a supercell of 48 atoms whose images lie 9.8 Å apart. There, at one mean-value k-point, away from Γ, VASP relaxed 24 defect structures with PBEsol, and then, with r²SCAN, the best at each charge that the defect held. A relaxation stops, often at its first step in the second functional, once it is predicted to gain under 4 meV more in the first or 8 meV in the second, and that gain is counted. One that runs out of steps may have up to 50 meV left. The size correction (after Kumagai and Oba) uses a static permittivity of 23 to 25 by axis. Of two sites it is on the one that is lowest at a charge of −2, by 1.16 eV in PBEsol. Its other charges were started only there, and on another site its levels may differ.", "Aligned by the mean electrostatic potential, HSE06's valence-band top lies 0.75 eV below r²SCAN's, and its conduction-band bottom 0.30 eV above r²SCAN's, whose gap is 3.12 eV with the supercell's settings. Unless it is said below, a deep level stays put while those edges move, so its depth changes by that edge's shift.", "The level (0/−1) isn't given: a further hole may well be held like the one before it, but this method can't show how deeply. At the level (−1/−2) the hole is localised on a pair of O that were 4.81 Å apart. Its energy is taken from the orbital that it empties, in the distorted cell with that orbital filled, since r²SCAN would spread it out, and moves with the valence-band top from r²SCAN to HSE06. It isn't known whether the defect can turn positive.", "At a charge of −2, its 6 nearest O (at first 2.63 Å away) move about 0.25 Å outwards. At a charge of −1 the defect has the localised hole. It is shared by two O, which close from 4.81 to 4.66 Å and hold 41% of its orbital each.", "At a charge of 0 it or the atoms near it can rearrange, but the best such structure that was found misses being stable by 0.09 eV where it comes nearest: one O atom nearby moves 2.8 Å, into the empty site, and then has 1 O at 1.49 Å.", "These energies put the crystal 26 meV per atom above its competing phases of other formulas, which is within the functional's error, so it is taken as level with them, which narrows the chemical potentials' range or fixes them.", "At a charge of −1 the defect can capture an electron from the conduction-band bottom, which frees 3.10 eV. The atoms then move, by 2.1 amu^½ Å in mass-weighted distance, and give 0.75 eV to phonons, so the emission peaks at 2.35 eV. Of that relaxation, 0.46 eV is the correction for the cell's size, mostly for the ions' polarisation beyond it. The motion and its forces are only those within the cell. By the forces that set off that motion, the phonons' mean energy is 39 meV, and so the Huang–Rhys factor is 19. That makes the band 0.40 eV wide at half its height in the cold, and 0.50 eV at 300 K. The two states' parabolas cross 1.9 eV up, which is the classical barrier to capture without light. Any error in HSE06's gap passes into these energies. Stiff modes rule the phonons' mean energy, so the Huang–Rhys factor is a lower bound. In our tests in GaN, this method's emission peaks were 0.15 to 0.9 eV too low.", "These further numbers aren't settled. A state at a charge of +1 isn't counted, since this method can't put a further, loosely held hole on the same footing as the trapped first one. If it is counted, then by r²SCAN's own states, at +1, 0, −1 and −2, without the trapped one, the metastable (0/−1) lies 0.10 eV above the valence-band top, and (+1/−1) lies 0.35 eV above the valence-band top.", "By this method a hole also traps itself in the perfect crystal, by 0.40 eV, so no more than the rest of its depth binds it to the defect.", "These numbers aren't settled, and are only for information. With the Fermi level at the valence-band top, the formation energy came out at 3.25 eV or less at a charge of 0. A bound isn't a run's energy, but that of the next charge with a weakly bound carrier added.", "O₂ is taken as no richer than at 1000 K and 1 bar, and all else is at 0 K. With the Fermi level less than 1.99 eV below the conduction-band bottom its energy is below zero, so it would form until it had pushed the Fermi level back.", "Only the nearest neighbours are listed, so longer bonds may be left out. HSE06 often makes so wide a gap too narrow, by a few tenths of an eV or, in the widest, by over 2 eV, so levels may lie further from one edge or both than is given, and one just inside the true gap may be missed. The edges' error also passes into the formation energies of charged states, and of those with a shallow or localised carrier.", "The remaining notes are on the crystal's structure and ground state.", "Learned potentials relaxed some other structures of this formula and put them higher, and DFT didn't calculate them, so one may still be lower."]}, "run_times": {"this_property": ["Our DFT code, r²SCAN single point (8 atoms, 54 k-points): 6 s on 4 vCPUs (AMD EPYC).", "Our DFT code, HSE06 single point with band energies (8 atoms, 45 k-points, bands at 3 k-points): 23 s on 16 vCPUs (AMD EPYC).", "Our DFT code, r²SCAN single point with band energies (8 atoms, 128 k-points, bands at 4 k-points): 5 s on 4 vCPUs (AMD EPYC).", "Our DFT code, r²SCAN DFPT Γ-point phonons, permittivity and Born charges with their ground state (8 atoms, 54 k-points, further k-points of its own for the field's response): 15 s on 16 vCPUs (AMD EPYC).", "pydefect, finite-size charge corrections, 25 runs: 2 to 4 s each on 4 vCPUs (AMD EPYC), summing to 62 s.", "Its runs, timed or not, include those on the perfect crystal, and any on an element, but not those behind its hull of competing phases."]}}